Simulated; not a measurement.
{"formula": "BaSrSnO4", "space_group": "Cmcm", "property": "relaxed structure and formation energy", "method": {"name": "r²SCAN", "program": "dft", "known_error": "On oxides and halides in our tests, it missed measured formation enthalpies by 0.07 eV per atom and volumes by 1% on average. Its competing phases and elements may have used any of our builds. Put on one zero, their energies agreed within 0.13 meV per atom in nine of ten, but about one magnetic run in fifty ended in another state."}, "notes": ["A learned potential took the relaxation's first steps, and DFT finished it. No distortion of lower symmetry was looked for, except any that an order of spins or orbitals brings, so the crystal may be unstable against one.", "The values with spin–orbit coupling rest on a further run, with no atom moved. All the others leave it out.", "The hull is built from a list of measured and predicted phases of these elements, in the same method. Most of those were relaxed by a learned potential and then loosely by DFT, which in a few left the potential's cell as it was.", "A label such as O1 counts that element's sites, in the structure's order.", "The formation energy is relative to bcc Ba, fcc Sr (ferromagnetic in r²SCAN, unlike the real metal; the moments lower that metal by about 8 meV per Sr atom), grey Sn and O₂ molecules.", "Our list of phases has no other structure of this formula, so none was compared.", "The gap in r²SCAN is typically 20 to 30% too narrow, by our tests."], "values": {"formation_energy_eV_per_atom": -2.609, "energy_above_hull_meV_per_atom": 18, "cohesive_energy_eV_per_atom": 5.25, "band_gap_eV": 3.48, "gap_is_direct": true, "least_direct_gap_eV": 3.48, "density_g_per_cm3": 6.17, "volume_Å3_per_atom": 15.66, "magnetic_order": "none", "formation_energy_with_spin_orbit_eV_per_atom": -2.606, "band_gap_with_spin_orbit_eV": 3.49, "least_direct_gap_with_spin_orbit_eV": 3.49, "dimensions_of_bonding": 3, "is_polar": false, "nearest_neighbours_Å": {"Sn–O": 2.05, "Sr–O": 2.52, "Ba–O": 2.53}, "neighbours": {"Ba": "9 O (1 at 2.53, 4 at 2.82 and 4 at 2.91 Å)", "Sr": "9 O at 2.52 to 2.92 Å", "Sn": "6 O (1 at 2.05, 4 at 2.06 and 1 at 2.08 Å) [SnO₆ octahedron]", "O1": "1 Sn at 2.08 Å, 3 Sr (1 at 2.52 and 2 at 2.92 Å) and 2 Ba at 2.91 Å", "O2": "1 Sn at 2.05 Å, 3 Ba (1 at 2.53 and 2 at 2.91 Å) and 2 Sr at 2.91 Å", "O3": "2 Sn at 2.06 Å (180° apart), 2 Sr at 2.77 Å and 2 Ba at 2.82 Å"}, "shortest_distances_of_other_pairs_Å": {"Sr–Sn": 3.44, "Ba–Sn": 3.48, "Ba–Sr": 3.8, "Ba–Ba": 3.91}, "lowest_mixture_of_other_formulas": [{"formula": "Ba2SnO4", "space_group": "I4/mmm", "share_of_atoms": 0.5, "formation_energy_eV_per_atom": -2.612, "structure_is_from": "the Materials Project"}, {"formula": "Sr2SnO4", "space_group": "P4_2/ncm", "share_of_atoms": 0.5, "formation_energy_eV_per_atom": -2.642, "structure_is_from": "the Materials Project"}], "energy_above_that_mixture_meV_per_atom": 18}, "structure": {"cell": {"a": 5.811, "b": 12.981, "c": 5.814}, "sites": [["Ba", "4c", 0, 0.1009, 0.25], ["Sr", "4c", 0, 0.3935, 0.25], ["Sn", "4c", 0, 0.7478, 0.25], ["O", "4c", 0, 0.5872, 0.25], ["O", "4c", 0, 0.9057, 0.25], ["O", "8d", 0.25, 0.25, 0]], "relaxed_in": "r²SCAN", "before_relaxation": {"source": "a calculated one from the Alexandria database", "space_group": "Cmcm", "cell": {"a": 5.9, "b": 13.081, "c": 5.904}, "sites": [["Ba", "4c", 0, 0.1017, 0.25], ["Sr", "4c", 0, 0.3935, 0.25], ["Sn", "4c", 0, 0.7478, 0.25], ["O", "4c", 0, 0.5865, 0.25], ["O", "4c", 0, 0.9061, 0.25], ["O", "8d", 0.25, 0.25, 0]]}}, "notes_on_the_results": {"notes": ["Through its 9 O, Ba shares faces with 5 Sr and 4 Sn, edges with 2 Ba and 2 Sr, and corners with 8 Ba and 1 Sn. Through its 9 O, Sr shares faces with 5 Ba and 4 Sn, edges with 2 Ba and 2 Sr, and corners with 8 Sr and 1 Sn. Through its 6 O, Sn shares faces with 4 Ba and 4 Sr, and corners with 1 Ba, 1 Sr and 4 Sn (Sn–O–Sn 180°).", "No moments survive from a start with parallel spins.", "The band gap is direct, at Γ."]}, "run_times": {"relaxation_and_ground_state": ["The learned potential PET-MAD, first guess at the structure, which DFT may not use (14 atoms): 11 s on 4 vCPUs (AMD EPYC).", "r²SCAN single point, 3 runs (14 atoms): from 10 s (36 k-points) to 19 s (48 k-points, spin-polarised) on 4 vCPUs (AMD EPYC), summing to 45 s.", "r²SCAN relaxation (14 atoms, 48 k-points, 4 steps): 15 s on 4 vCPUs (AMD EPYC).", "r²SCAN single point with band energies (14 atoms, 48 k-points, bands at 76 k-points): 8 s on 16 vCPUs (AMD EPYC).", "r²SCAN single point with band energies (14 atoms, 48 k-points, bands at 8 k-points): 11 s on 4 vCPUs (AMD EPYC).", "r²SCAN+SOC single point with band energies (14 atoms, 36 k-points, bands at 10 k-points): 10 s on 16 vCPUs (AMD EPYC).", "Together these used 10 vCPU-minutes."]}}